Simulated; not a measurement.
{"fragment": "C2H2", "formula": "C2H2", "face": "ScSi(010)", "about": "Part of a network of reactions for the thermal atomic layer deposition of ScSi on itself. The slab was cut from the crystal at rev-vdW-DF2's lattice (a = 3.975, b = 9.870, c = 3.658 Å), and is 7.6 Å thick, with its lowest 50% of atoms held and Sc and Si outermost. In rev-vdW-DF2 it had the lowest surface energy of 26 endings of 9 low-index faces that aren't polar, each in its smallest cell, at chemical potentials midway between those of the film's equilibria with its two neighbouring solids. In rev-vdW-DF2's tests of this slab with Cl, CO and an adatom, a finer k-mesh than the energies' moved an energy of adsorption by up to 0.01 eV (0.6%), a wider cell (where the site was the same) by 0.007 eV (0.3%), and more held layers by 0.02 eV (1.1%), where the percentages are of those energies' mean size. Its low work function can bring the program's warning of density in the vacuum, but 7.5 Å more vacuum moved the energies of HN(CH₃)₂, CH₃ and Br by at most 0.001 eV (0.1% of their binding).", "method": "Plane-wave PAW DFT. rev-vdW-DF2 made the structures and vibrations, from starts that learned potentials proposed, and r²SCAN+rVV10, optB88-vdW and RPBE are single points on those structures. optB88-vdW is close kin to rev-vdW-DF2, so their agreement shows little, and RPBE has no dispersion, so it binds large fragments too weakly. A star marks what is adsorbed. Each fragment is alone in its cell on a clean face, where a film that grows is crowded and rough. Energies are electronic, with no zero-point energy unless they say so. The slab is Sc32Si32, with its lowest 32 atoms held, in a cell of 1.16 nm² by 22.5 Å, with a dipole correction. Its k-mesh is 2×2 shifted for structures and 3×3 for energies, which are extrapolated from a Gaussian smearing of 0.2 eV. Each energy had a search for lower electronic states. rev-vdW-DF2's also tested for a magnet, and the other methods have spin only where it found one. Free molecules and solids were relaxed in rev-vdW-DF2 too, in cells and meshes of their own, and each method has one cutoff for them and the slab. Atoms count as bonded within 1.22 times the sum of their covalent radii plus 0.1 Å, and hollows of different stacking aren't told apart. Wavenumbers are with the slab held still, so by the reduced mass the stretch of a bond to one of its atoms is too low, by up to about half where that atom is much the lighter.", "search": "The learned potential PET-MAD relaxed 40 starts, which were made by docking it at random sites. It then tried 16 changes to the lowest. Another learned potential relaxed 96 more starts. DFT relaxed 3 of the proposed structures.", "known_errors": ["Against 9 binding energies of H, O and small molecules on Ru, Rh and Ir, derived from measurements, the mean absolute error was 0.33 eV (29% of the mean size) in rev-vdW-DF2, 0.49 (43%) in r²SCAN+rVV10, 0.33 (29%) in optB88-vdW and 0.29 (25%) in RPBE. In rev-vdW-DF2, all of them were too strong. RPBE's error is mostly that of NH₃ and two alkanes, which it binds too weakly or not at all. In rev-vdW-DF2, 7 differences between them of over 0.2 eV (0.61 on average) were 25% off, and 100% had the right sign. So rev-vdW-DF2 missed our pass mark (0.2 eV and 25%, with differences under 50% off and 85% right in sign). Trends between faces are barely tested. No measured case had a halogen, a precursor or a large ligand, or was on Mo or a compound.", "A random 75 early fragments were searched again, about three times as hard and from another seed. In rev-vdW-DF2 that found a state over 0.1 eV lower (3% of a mean formation energy) in 6 of them, by at most 0.8 eV. The larger ones among them had had about 50 to 65 starts on PET-MAD, where later ones have 112."], "adsorption_energy_eV": {"reaction": "C2H2(g) → C2H2*", "rev-vdW-DF2": -2.1, "r²SCAN+rVV10": -2.21, "optB88-vdW": -2.05, "RPBE": -1.4, "range": "0.81 eV, 42% of their mean size (0.16 eV without RPBE)", "signs": "agree"}, "formation_energy_eV": {"reaction": "2 CH4(g) → C2H2* + 3 H2(g)", "rev-vdW-DF2": 2.41, "r²SCAN+rVV10": 2.7, "optB88-vdW": 2.38, "RPBE": 3.14, "range": "0.76 eV, 29% of their mean size (0.32 eV without RPBE)", "signs": "agree"}, "desorption": {"about": "Whole, by detailed balance with an ideal gas, assuming that every collision sticks with no barrier, on 15 sites a nm². It may react sooner. The adsorbate's atoms vibrate harmonically on a rigid slab, with imaginary modes and those under 50 cm⁻¹ raised to that, which understates the entropy of what is loosely bound.", "°C": [200, 300, 400], "rev-vdW-DF2_zero_point_change_on_adsorbing_eV": 0.06, "free_energy_of_adsorption_at_10_Pa_eV": {"rev-vdW-DF2": [-0.85, -0.59, -0.33], "r²SCAN+rVV10": [-0.96, -0.7, -0.44], "optB88-vdW": [-0.8, -0.54, -0.28], "RPBE": [-0.15, 0.11, 0.37]}, "log10_rate_constant_per_s": {"rev-vdW-DF2": [-4.8, -1.0, 1.6], "r²SCAN+rVV10": [-6.0, -2.0, 0.8], "optB88-vdW": [-4.3, -0.6, 2.0], "RPBE": [2.6, 5.1, 6.9], "range": [8.6, 7.1, 6.1], "range_without_RPBE": [1.7, 1.4, 1.2]}}, "in_rev-vdW-DF2": {"bonded": "C to 2 Sc and 1 Si (×2)", "bonds_to_the_slab_Å": {"C1–Si(s)": [1.93], "C1–Sc(s)": [2.36, 2.36], "C3–Si(s)": [1.93], "C3–Sc(s)": [2.36, 2.36]}, "own_bonds_Å": {"C1–H2": 1.1, "C1–C3": 1.45, "C3–H4": 1.1}, "bader_charge_e": -2.12, "bader_charges_e": {"C1": -1.06, "H2": -0.0, "C3": -1.06, "H4": -0.0}, "work_function_eV": {"clean": 2.93, "with_it": 3.01}, "d_band_centre_of_the_bonded_atoms_when_clean_eV": 1.38, "largest_move_of_a_slab_atom_Å": 0.08, "wavenumbers_cm-1": "303 317 330 462 587 631 672 988 1076 1155 2962 2979", "poses_and_their_eV_above_it_on_the_structures_mesh": [["C to 2 Sc and 1 Si (×2)", 0.0], ["C to 2 Sc and 1 Si (×2)", 0.16], ["C to 2 Sc and 1 Si; H to 1 Sc; C to 2 Sc", 0.21]], "structure_Å": "C1 0.00 0.00 1.20; H2 -0.37 -0.41 2.15; C3 0.98 1.07 1.20; H4 1.36 1.47 2.15; Si(s) -0.77 -0.84 -0.36; Sc(s) 1.92 -0.78 0.06; Sc(s) -0.94 1.85 0.06; Si(s) 1.76 1.91 -0.35"}, "run_times": ["a search for a fragment's poses with the learned potential PET-MAD (68 atoms): 271 s on 16 vCPUs (Intel Xeon).", "relaxations with a learned potential, and not DFT (68 atoms): 16 s on one shared H100.", "rev-vdW-DF2 relaxation of a slab, 4 runs (64 to 68 atoms): 44 to 66 s each on 16 vCPUs (AMD EPYC, Intel Xeon).", "rev-vdW-DF2 single point on a slab, with a search for lower electronic states, 3 runs (64 to 68 atoms): 38 to 2,937 s each on 16 vCPUs (AMD EPYC, Intel Xeon).", "r²SCAN+rVV10 single point on a slab, with a search for lower electronic states, 2 runs (64 to 68 atoms): 267 to 325 s each on 16 vCPUs (Intel Xeon).", "optB88-vdW single point on a slab, with a search for lower electronic states, 2 runs (64 to 68 atoms): 47 to 64 s each on 16 vCPUs (AMD EPYC).", "RPBE single point on a slab, with a search for lower electronic states, 2 runs (64 to 68 atoms): 60 to 69 s each on 16 vCPUs (Intel Xeon).", "rev-vdW-DF2 force constants of an adsorbate by finite differences in the DFT code (68 atoms): 947 s on 16 vCPUs (Intel Xeon)."]}